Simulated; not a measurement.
{"formula": "BaAsSe3", "space_group": "P2_1/c", "property": "spin–orbit splittings at the band edges", "method": {"name": "r²SCAN with spin–orbit coupling", "program": "dft", "known_error": "In our tests on 11 semiconductors with no atom heavier than tellurium, r²SCAN's split-off energies were typically 5% under the measured ones (in Carrier and Wei, arXiv:cond-mat/0403409), while its gaps are usually too narrow, and its spin splittings have had only one test against measurement (Sakano et al., arXiv:1205.3005)."}, "notes": ["The bands, and so the gap, were made self-consistent with spin–orbit coupling, with no atom moved.", "The crystal has an inversion, which with time reversal keeps every level twofold, so no band's spins are split.", "Coordinates of k are in the reciprocal axes of the conventional cell.", "The remaining notes are on the crystal's structure and ground state.", "The gap in r²SCAN+rVV10 is typically 20 to 30% too narrow, by our tests."], "values": {"r²SCAN_gap_without_the_coupling_eV": 1.85, "r²SCAN_gap_with_the_coupling_eV": 1.83, "valence_top_at": "near k = (0.42, 0, −0.37)", "conduction_bottom_at": "near k = (0, 0.21, 0)", "valence_spin_splitting_meV": 0, "valence_spin_splitting_coefficient_α_eV_Å": 0, "conduction_spin_splitting_meV": 0, "conduction_spin_splitting_coefficient_α_eV_Å": 0}, "structure": {"cell": {"a": 7.187, "b": 8.158, "c": 12.392, "beta": 124.15}, "sites": [["Ba", "4e", 0.207, 0.1025, 0.2495], ["As", "4e", 0.1257, 0.614, 0.067], ["Se", "4e", 0.1269, 0.1938, 0.9536], ["Se", "4e", 0.2936, 0.7083, 0.965], ["Se", "4e", 0.3602, 0.5047, 0.2722]], "relaxed_in": "r²SCAN+rVV10", "starting_structure": "a calculated one from the Alexandria database"}, "ground_state": {"method": "r²SCAN+rVV10", "program": "dft", "energy_above_hull_meV_per_atom": 11, "magnetic_order": "none"}, "notes_on_the_results": {"notes": ["Without the coupling, neither edge is a threefold level that lies clear of the other bands, so no split-off energy is given."]}, "run_times": {"this_property": ["r²SCAN single point (20 atoms, 24 k-points): 21 s on 4 vCPUs (AMD EPYC).", "r²SCAN single point (20 atoms, 72 k-points): 15 s on 16 vCPUs (AMD EPYC).", "r²SCAN single point with band energies, 3 runs (20 atoms, 24 k-points): from 18 s (bands at 54 k-points) to 21 s (bands at 36 k-points) on 16 vCPUs (AMD EPYC), summing to 59 s.", "r²SCAN+SOC single point with band energies (20 atoms, 24 k-points, with a search for the band edges over many further k-points): 37 s on 16 vCPUs (AMD EPYC).", "Together these used 31 vCPU-minutes."]}}